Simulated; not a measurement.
{"formula": "Li2Ti6O13", "space_group": "C2/m", "property": "phonon spectrum", "method": {"name": "harmonic phonons by finite displacements in r²SCAN", "program": "The DFT code for the forces and phonopy 4.13 for the dynamical matrices, with our own scripts for the force constants, their interpolation and the sums", "known_error": "In our tests of r²SCAN on insulators without moments, the highest optical frequency at Γ, without any longitudinal shift, was typically 1.3% from the measured one (91 crystals) and the entropy at 298 K 1.2% (62), with nine in ten within about 6 and 4%, but one soft polar mode was 30% too low. Those tests had phonopy's usual interpolation, and not this one, which hasn't been tested against measurement. It's least sure for the softest sound waves, which it can make too stiff or too soft, and so for the displacements, above all in layers, chains or molecules."}, "notes": ["The force constants are from frozen waves at 6 distinct wavevectors, on a superlattice that is at least 7 Å across. One further wave was calculated apart, and the interpolation doesn't use it.", "The LO–TO splitting is from Born charges and ε∞ found by perturbation theory with r²SCAN.", "The optical frequencies at Γ are without the shift of the longitudinal modes.", "On a superlattice under 10 Å across the displacements may be off by 5% or more, since it has few of the long waves on which they rest.", "The sums over the modes are given whether or not the crystal survives to each temperature, and leave out anharmonicity and thermal expansion.", "An instability between the calculated wavevectors could be missed, as could a weak one to a uniform strain.", "The Debye temperature is that of a Debye spectrum with the same mean frequency, and can lie far from the usual one, which rests on the sound waves.", "Wavevectors q are in the reciprocal axes of the conventional cell.", "The remaining notes are on the crystal's structure and ground state.", "In a wide-gap oxide of Ti, V, Nb, Ta, Mo or W, the gap in r²SCAN is typically 0 to 15% below the measured edge of absorption, by our tests."], "structure": {"cell": {"a": 15.377, "b": 3.743, "c": 9.163, "beta": 99.5}, "sites": [["Li", "4i", 0.049, 0, 0.7527], ["Ti", "4i", 0.115, 0, 0.0939], ["Ti", "4i", 0.167, 0, 0.4354], ["Ti", "4i", 0.2295, 0, 0.7711], ["O", "2a", 0, 0, 0], ["O", "4i", 0.0736, 0, 0.2879], ["O", "4i", 0.1292, 0, 0.6129], ["O", "4i", 0.1584, 0, 0.9049], ["O", "4i", 0.2389, 0, 0.2432], ["O", "4i", 0.2958, 0, 0.5725], ["O", "4i", 0.3531, 0, 0.8878]], "relaxed_in": "r²SCAN", "starting_structure": "a measured one from the Crystallography Open Database"}, "values": {"has_imaginary_modes": false, "highest_frequency_cm-1": 970, "optical_frequencies_at_gamma_cm-1": [109, 114, 114, 117, 117, 124, 171, 174, 177, 178, 186, 202, 208, 211, 228, 231, 234, 259, 263, 267, 281, 282, 282, 284, 296, 306, 313, 315, 337, 347, 359, 363, 382, 386, 404, 415, 430, 430, 445, 457, 464, 476, 481, 484, 512, 521, 551, 568, 583, 599, 624, 638, 658, 674, 684, 735, 768, 773, 854, 934], "highest_longitudinal_frequency_at_gamma_cm-1": 970, "frequencies_at_zone_boundary_cm-1": {"q = (1, 0, 0)": [27, 66, 84, 96, 113, 124, 130, 133, 140, 156, 167, 181, 187, 188, 195, 218, 227, 228, 235, 250, 253, 254, 258, 265, 280, 282, 284, 285, 300, 310, 324, 326, 350, 355, 369, 373, 390, 412, 412, 429, 439, 445, 448, 476, 483, 484, 504, 509, 565, 569, 583, 583, 589, 629, 638, 658, 682, 723, 765, 783, 855, 910, 916], "q = (0, 0, 1/2)": [45, 70, 76, 97, 113, 122, 136, 141, 145, 157, 169, 171, 184, 186, 197, 210, 223, 225, 238, 238, 247, 255, 258, 270, 281, 287, 287, 292, 320, 322, 335, 336, 353, 365, 378, 379, 400, 419, 427, 433, 446, 448, 458, 485, 485, 492, 508, 526, 545, 573, 578, 581, 623, 628, 640, 643, 657, 728, 744, 809, 819, 879, 970], "q = (1, 0, 1/2)": [55, 84, 94, 109, 118, 118, 122, 149, 158, 159, 166, 175, 185, 186, 205, 206, 225, 231, 236, 237, 238, 241, 257, 272, 273, 282, 290, 297, 303, 315, 331, 333, 346, 360, 377, 387, 401, 415, 415, 421, 427, 446, 447, 474, 485, 487, 517, 540, 549, 567, 580, 581, 593, 629, 640, 650, 657, 734, 750, 819, 820, 905, 930], "q = (1/2, 1/2, 1/2)": [106, 134, 152, 157, 158, 166, 171, 174, 182, 182, 190, 206, 207, 211, 222, 229, 249, 259, 282, 287, 297, 301, 325, 332, 333, 336, 342, 345, 349, 359, 371, 375, 381, 383, 399, 401, 406, 412, 432, 442, 450, 455, 468, 468, 487, 493, 508, 513, 559, 569, 586, 627, 629, 643, 659, 683, 683, 784, 788, 797, 808, 848, 878], "q = (1/2, 1/2, 0)": [112, 123, 130, 142, 144, 160, 164, 177, 179, 192, 203, 203, 211, 222, 229, 241, 252, 259, 275, 284, 297, 302, 316, 316, 332, 341, 342, 352, 356, 362, 366, 366, 373, 381, 389, 402, 409, 417, 440, 444, 447, 447, 464, 470, 485, 498, 508, 517, 556, 572, 586, 627, 628, 646, 658, 675, 701, 771, 788, 794, 801, 854, 882]}, "dispersion_cm-1": {"(ζ, 0, 0)": {"ζ = 0": [0, 0, 0, 109, 114, 114, 117, 117, 124, 171, 174, 177, 186, 189, 202, 208, 211, 228, 234, 250, 259, 263, 267, 282, 282, 284, 285, 296, 307, 315, 324, 337, 347, 359, 363, 382, 386, 404, 415, 430, 445, 448, 457, 464, 481, 484, 491, 521, 536, 551, 583, 599, 616, 624, 638, 658, 684, 723, 767, 773, 854, 899, 937], "ζ = 1/2*": [21, 43, 86, 93, 105, 113, 123, 124, 132, 161, 169, 179, 187, 194, 200, 214, 215, 230, 235, 247, 256, 264, 268, 273, 281, 282, 285, 287, 303, 311, 324, 330, 350, 353, 369, 378, 388, 407, 414, 429, 442, 445, 454, 470, 481, 484, 497, 511, 552, 562, 583, 592, 600, 629, 638, 658, 683, 723, 766, 777, 854, 902, 929], "ζ = 1": [27, 66, 84, 96, 113, 124, 130, 133, 140, 156, 167, 181, 187, 188, 195, 218, 227, 228, 235, 250, 253, 254, 258, 265, 280, 282, 284, 285, 300, 310, 324, 326, 350, 355, 369, 373, 390, 412, 412, 429, 439, 445, 448, 476, 483, 484, 504, 509, 565, 569, 583, 583, 589, 629, 638, 658, 682, 723, 765, 783, 855, 910, 916]}, "(0, ζ, 0)": {"ζ = 0": [0, 0, 0, 114, 114, 115, 117, 124, 124, 171, 174, 178, 181, 186, 202, 208, 211, 228, 231, 236, 259, 267, 269, 281, 282, 282, 296, 306, 313, 315, 321, 337, 347, 359, 363, 382, 386, 404, 415, 430, 445, 457, 464, 476, 481, 484, 512, 521, 551, 568, 583, 599, 624, 637, 658, 674, 684, 735, 768, 773, 818, 854, 934], "ζ = 1/2*": [115, 124, 129, 143, 148, 154, 160, 174, 176, 196, 200, 208, 220, 224, 234, 240, 248, 252, 271, 291, 292, 304, 317, 318, 334, 341, 342, 352, 356, 361, 366, 366, 376, 377, 390, 402, 409, 416, 441, 442, 448, 450, 457, 474, 485, 500, 504, 519, 555, 572, 586, 627, 628, 646, 658, 674, 701, 769, 788, 793, 801, 855, 882], "ζ = 1": [27, 66, 84, 96, 113, 124, 130, 133, 140, 156, 167, 181, 187, 188, 195, 218, 227, 228, 235, 250, 253, 254, 258, 265, 280, 282, 284, 285, 300, 310, 324, 326, 350, 355, 369, 373, 390, 412, 412, 429, 439, 445, 448, 476, 483, 484, 504, 509, 565, 569, 583, 583, 589, 629, 638, 658, 682, 723, 765, 783, 855, 910, 916]}, "(0, 0, ζ)": {"ζ = 0": [0, 0, 0, 109, 114, 114, 117, 123, 124, 171, 174, 177, 182, 186, 202, 208, 211, 228, 234, 258, 259, 263, 277, 282, 282, 284, 296, 298, 312, 315, 333, 347, 354, 363, 369, 382, 404, 415, 415, 430, 445, 457, 462, 476, 481, 484, 507, 521, 550, 565, 583, 598, 599, 624, 638, 658, 684, 698, 762, 773, 854, 868, 970], "ζ = 1/4*": [32, 38, 85, 98, 104, 114, 120, 129, 137, 154, 166, 183, 187, 193, 206, 210, 216, 222, 233, 252, 259, 260, 260, 274, 285, 286, 286, 293, 320, 321, 332, 343, 351, 367, 372, 382, 400, 417, 426, 428, 446, 449, 462, 482, 485, 486, 513, 515, 552, 567, 582, 587, 608, 626, 639, 657, 663, 717, 752, 788, 840, 875, 970], "ζ = 1/2": [45, 70, 76, 97, 113, 122, 136, 141, 145, 157, 169, 171, 184, 186, 197, 210, 223, 225, 238, 238, 247, 255, 258, 270, 281, 287, 287, 292, 320, 322, 335, 336, 353, 365, 378, 379, 400, 419, 427, 433, 446, 448, 458, 485, 485, 492, 508, 526, 545, 573, 578, 581, 623, 628, 640, 643, 657, 728, 744, 809, 819, 879, 970]}}, "density_of_states": {"bin_width_cm-1": 50, "percent_of_modes": [0, 2, 7, 10, 11, 9, 11, 9, 8, 7, 4, 5, 4, 4, 1, 3, 2, 2, 1, 0]}, "mean_frequency_cm-1": 395, "mean_frequency_by_element_cm-1": {"Li": 347, "Ti": 321, "O": 436}, "debye_temperature_of_the_mean_frequency_K": 757, "widest_gap_cm-1": 0, "zero_point_energy_meV_per_atom": 73.4, "vibrational_free_energy_meV_per_atom": {"50 K": 73, "100 K": 72, "200 K": 66, "298 K": 52, "600 K": -25, "1000 K": -181}, "vibrational_entropy_J_per_K_mol_atoms": {"50 K": 0.6, "100 K": 3.1, "200 K": 10.1, "298 K": 16.6, "600 K": 31.2, "1000 K": 43.2}, "isochoric_heat_capacity_J_per_K_mol_atoms": {"50 K": 1.7, "100 K": 6.3, "200 K": 14.1, "298 K": 18.3, "600 K": 22.8, "1000 K": 24.1}, "isochoric_specific_heat_at_298_K_J_per_g_K": 0.755, "mean_on_site_force_constant_N_per_m": {"Li": 62, "Ti": 380, "O": 221}, "rms_displacement_along_one_axis_at_298_K_Å": {"Li": 0.15, "Ti": 0.067, "O": 0.085}, "rms_displacement_along_one_axis_at_0_K_Å": {"Li": 0.097, "Ti": 0.039, "O": 0.057}, "rms_displacement_by_axis_at_298_K_Å": {"Li": {"a": 0.087, "b": 0.196, "c": 0.147}, "Ti": {"a": 0.068, "b": 0.068, "c": 0.067}, "O": {"a": 0.082, "b": 0.093, "c": 0.081}}}, "ground_state": {"method": "r²SCAN", "program": "dft", "energy_above_hull_meV_per_atom": 27, "magnetic_order": "none"}, "notes_on_the_results": {"notes": ["For the interpolation, each force constant, apart from the dipoles' part, which is summed by Ewald's method, is shared among its pair's periodic images, with weights that fall as the seventh power of their distance, and the shares are then adjusted to meet Born and Huang's conditions of rotational invariance and zero stress. That leaves the modes at the superlattice's own wavevectors as they were calculated.", "Calculated apart, the lowest mode is 35 cm⁻¹ at q = (1/8, 1/8, −1/8), where the interpolation gives 40.", "The zone's boundary is listed only where a wave doubles the cell. The softest mode there has 57% of its kinetic energy on Ti and 42% on O, and moves the atoms mostly along b.", "The spectrum has no gap wider than 6 cm⁻¹.", "The dispersion's lines are in the reciprocal axes of the conventional cell, and run from Γ up to the wave that doubles the primitive cell. A point with * is interpolated, which is least sure for the lowest branches, and can make a real mode imaginary, or an imaginary one real. At ζ = 0 the longitudinal modes have their shift for that direction. On a superlattice under 10 Å across, a low mode with * can be off by half or more, as one was in our test of HfVGe."]}, "run_times": {"this_property": ["r²SCAN single point (21 atoms, 80 k-points): 24 s on 4 vCPUs (AMD EPYC).", "r²SCAN single point, 209 runs: from 11 s (21 atoms, 80 k-points) to 2.4 min (168 atoms, 12 k-points) on 16 vCPUs, summing to 2.4 h.", "r²SCAN DFPT permittivity and Born charges with their ground state (21 atoms, 36 k-points, further k-points of its own for the field's response): 22 s on 16 vCPUs (AMD EPYC).", "phonopy, phonon spectrum and thermal properties from given force constants (21 atoms): 9 s on 4 vCPUs (AMD EPYC).", "phonopy, phonon spectrum and thermal properties from given force constants (21 atoms): 91 s on 1 vCPU (Intel Xeon).", "phonopy, phonon density of states from given force constants (21 atoms): 32 s on 1 vCPU (Intel Xeon).", "phonopy, phonon dispersion from given force constants (21 atoms): 1 s on 1 vCPU (Intel Xeon).", "Together these used 38 vCPU-hours."]}}